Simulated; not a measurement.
{"formula": "Ti2Mo", "space_group": "I4/mmm", "property": "magnetic ground state among collinear orders", "method": {"name": "r²SCAN", "program": "dft", "known_error": "On metals with no moment on V to Ni or in an f shell in our tests, it told rightly whether a magnet has a net moment or is an antiferromagnet in 4 of 7, gave moments to 7 of 18 that have no magnetic order, and made weak magnets' moments several times too large. Its competing phases and elements may have used any of our builds. Put on one zero, their energies agreed within 0.13 meV per atom in nine of ten, but about one magnetic run in fifty ended in another state."}, "notes": ["The moments are spins alone, and a site's is that within a sphere whose radius is about 0.4 of its atom's shortest bond.", "The polarisation is averaged over about 0.1 eV."], "caution": "Some of these results are doubtful; see the notes after them.", "structure": {"cell": {"a": 3.213, "c": 9.602}, "sites": [["Ti", "4e", 0, 0, 0.349], ["Mo", "2a", 0, 0, 0]], "relaxed_in": "r²SCAN", "starting_structure": "a calculated one from the Open Quantum Materials Database"}, "values": {"magnetic_order": "ferromagnetic", "kind_of_order_is_decided_in_this_method": false, "net_moment_μB_per_formula_unit": 0.87, "magnetisation_T": 0.21, "site_moments_μB": {"Ti": 0.36, "Mo": -0.15}, "spin_polarisation_at_fermi_level_percent": 8, "list_of_orders": [{"order": "parallel spins", "energy_meV_per_magnetic_atom": 0}, {"order": "spins opposed in all of the Ti–Ti pairs at 2.90 Å and none at 2.96 Å", "energy_meV_per_magnetic_atom": 3.8}, {"order": "spins opposed in all of the Ti–Ti pairs at 2.90 Å and half at 2.96 Å", "energy_meV_per_magnetic_atom": 5.1}, {"order": "no moments", "energy_meV_per_magnetic_atom": 7.8}]}, "ground_state": {"method": "r²SCAN", "program": "dft", "energy_above_hull_meV_per_atom": 47}, "notes_on_the_results": {"notes": ["By their coarse meshes of k-points, the list's energies can be several meV off.", "The crystal lies 47 meV per atom above another structure of this formula, one built by analogy with a form of TiTaMo, in space group C2/m.", "The magnetic order is undecided, since the lowest states are too close to rank with confidence. One of them has opposed spins and no net moment, and the values are for another. DFT often gives a metal weak moments that the real one lacks, so this one's may not be real.", "This is the lowest state found from nine collinear starts. The list's distances and energies, per Ti, are from rougher runs with fewer k-points, on the structure relaxed from parallel spins. With the two compared states relaxed and with the full k-points, the best other state lies 2.6 meV per Ti higher."]}}